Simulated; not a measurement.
{"formula": "Rb2NaAl6F21", "space_group": "C2", "property": "point defect", "of": {"defect": "F vacancy", "site": ["F", "4c", 0.1402, 0.717, 0.12]}, "method": {"name": "HSE06 supercell at one k-point, with the atoms held where r²SCAN left them after a search in PBEsol, and corrected for its size", "program": "VASP 6.6.1, with our DFT code for the band gap and the permittivities, and pydefect 0.10.1 for the correction", "known_error": "Seven anion vacancies' levels were 0.5 eV from measured ones on average."}, "notes": ["The remaining notes are on the crystal's structure and ground state.", "The gap of a halide in r²SCAN is typically 25 to 35% too narrow, by our tests."], "caution": "Some of these results are doubtful; see the notes after them.", "structure": {"cell": {"a": 12.044, "b": 6.975, "c": 10.149, "beta": 113.2}, "sites": [["Rb", "4c", 0.1368, 0, 0.9067], ["Na", "2a", 0, 0.4787, 0], ["Al", "4c", 0.0635, 0.4651, 0.6909], ["Al", "4c", 0.1867, 0.2154, 0.31], ["Al", "4c", 0.1867, 0.716, 0.307], ["F", "2b", 0, 0.5127, 0.5], ["F", "4c", 0.0347, 0.6489, 0.2861], ["F", "4c", 0.0526, 0.2839, 0.3397], ["F", "4c", 0.1075, 0.2239, 0.1252], ["F", "4c", 0.1231, 0.4222, 0.8757], ["F", "4c", 0.1402, 0.717, 0.12], ["F", "4c", 0.1454, 0.9647, 0.3118], ["F", "4c", 0.1603, 0.2833, 0.6641], ["F", "4c", 0.1754, 0.6495, 0.712], ["F", "4c", 0.2308, 0.4656, 0.3133], ["F", "4c", 0.2305, 0.7045, 0.4989]], "relaxed_in": "r²SCAN", "starting_structure": "a measured one from the Crystallography Open Database"}, "values": {"host_band_gap_eV": 9.56, "stable_charges": [1, 0, -1], "transition_levels": [{"charges": "+1/0", "above_valence_band_eV": 7.38, "below_conduction_band_eV": 2.19}, {"charges": "0/-1", "above_valence_band_eV": 8.24, "below_conduction_band_eV": 1.33}]}, "ground_state": {"method": "r²SCAN", "program": "our DFT code", "energy_above_hull_meV_per_atom": 1, "magnetic_order": "none"}, "notes_on_the_results": {"notes": ["By its imaginary polar vibration the perfect crystal would distort at 0 K, and these numbers are for the undistorted form.", "Charges from +1 to −1 were calculated, in a supercell of 90 atoms whose images lie 10.1 Å apart. There, at one mean-value k-point, away from Γ, VASP relaxed seven defect structures with PBEsol, and then, with r²SCAN, the best at each charge that the defect held. A relaxation stops, often at its first step in the second functional, once it is predicted to gain under 4 meV more in the first or 8 meV in the second, and that gain is counted. One that runs out of steps may have up to 50 meV left. The size correction (after Kumagai and Oba) uses a static permittivity taken as 4.8 to 11.6 by axis. In our DFT code's perturbation theory with r²SCAN a polar vibration is imaginary, at 26i cm⁻¹, so the crystal has no static permittivity of its own, and that vibration is taken as real and very soft. Of three sites it is on the one that is lowest at a charge of +1, by 0.36 and 0.49 eV in PBEsol. Its other charges were started only there, and on another site its levels may differ. Of the eleven sites that F has, only three were calculated.", "VASP then ran HSE06 on three of the defect's structures and on the perfect cell, with the atoms held. Those are the states that were stable in r²SCAN or might become so, and the hybrid hasn't tested any other charge. The valence-band top is the perfect cell's highest level, moved by r²SCAN's step from its k-point to the true top, and the gap of 9.6 eV is HSE06's by our DFT code.", "As the Fermi level rises through the gap, the defect's charge goes from +1 to 0, then −1. (+1/0) lies 7.38 eV above the valence-band top and 2.19 eV below the conduction-band bottom. (0/−1) lies 8.24 eV above the valence-band top and 1.33 eV below the conduction-band bottom.", "Counting from the valence-band top, the study from r²SCAN's energies, in the same gap, has (+1/0) at 7.28 eV; (0/−1) at 8.39 eV.", "At a charge of +1, its nearest Al (at first 1.75 Å away) moves about 0.3 Å outwards. At a charge of 0, with one unpaired electron and 46% of the atoms' spin on one Al, its nearest Al (at first 1.75 Å away) moves by under 0.05 Å on average. At a charge of −1, its nearest Al (at first 1.75 Å away) moves about 0.35 Å inwards.", "HSE06 often makes so wide a gap too narrow, by a few tenths of an eV or, in the widest, by over 2 eV, so levels may lie further from one edge or both than is given, and one just inside the true gap may be missed."]}, "run_times": {"this_property": ["Our DFT code, r²SCAN single point (30 atoms, 24 k-points): 17 s on 4 vCPUs (Intel Xeon).", "Our DFT code, HSE06 single point with band energies (30 atoms, 15 k-points, bands at 1 k-point): 96 s on 16 vCPUs (AMD EPYC).", "Our DFT code, r²SCAN single point with band energies (30 atoms, 63 k-points, bands at 4 k-points): 12 s on 16 vCPUs (AMD EPYC).", "Our DFT code, r²SCAN DFPT Γ-point phonons, permittivity and Born charges with their ground state (30 atoms, 24 k-points, further k-points of its own for the field's response): 72 s on 16 vCPUs (AMD EPYC).", "pydefect, finite-size charge corrections, 8 runs: 2 to 4 s each on 4 vCPUs, summing to 25 s.", "Its runs, timed or not, include those on the perfect crystal, and the semilocal search for the defect's structures."]}}